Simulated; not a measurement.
{"formula": "CaFeSi2O6", "space_group": "C2/c", "property": "the elastic constants, and the bulk, shear and Young's moduli", "method": {"name": "small strains, starting from the crystal as relaxed in MS2", "program": "VASP 6.6.1", "run_in": "MS2", "as_run": ["VASP strained the relaxed crystal, in MS2."], "in_general": "The cell is strained slightly along each independent direction, its atoms are relaxed, and the elastic constants are read from the stresses, in the ground state's own method and magnetic order. The moduli are Hill's means for a dense polycrystal at 0 K. They say how a perfect crystal gives at first, and nothing of when it yields or breaks. Our DFT code, VASP or ABINIT gives the forces and stresses, and our own scripts fit the constants to them. Outside our DFT code they also relax the atoms, and they correct VASP's stress for its cutoff."}, "notes": ["VASP strained the relaxed crystal, in MS2."], "values": {"bulk_modulus_in_GPa": 133, "shear_modulus_in_GPa": 73, "Young's_modulus_in_GPa": 185}, "structure": {"cell": {"a": 9.692, "b": 8.789, "c": 5.196, "beta": 106.25}, "sites": [["Ca", "4e", 0, 0.2064, 0.25], ["Fe", "4e", 0, 0.5892, 0.25], ["Si", "8f", 0.2127, 0.0933, 0.7777], ["O", "8f", 0.1143, 0.418, 0.1398], ["O", "8f", 0.1415, 0.2549, 0.6868], ["O", "8f", 0.1459, 0.0183, 0.0096]], "relaxed_in": "MS2", "starting_structure": "a measured one from the Crystallography Open Database"}, "notes_on_the_results": {"notes": ["Elastic constants in GPa (atoms relaxed under strains of about 1%, x along a and y in the plane of a and b): C₁₁ = 238, C₁₂ = 103, C₁₃ = 73.9, C₂₂ = 205, C₂₃ = 68.0, C₃₃ = 289, C₄₄ = 66.2, C₅₅ = 55.4, C₆₆ = 94.8, C₁₅ = 17.1, C₂₅ = 7.9, C₃₅ = 22.9, C₄₆ = −4.3.", "A polycrystal, by Hill's mean: bulk modulus 133 GPa, shear modulus 72.9 GPa, Young's modulus 185 GPa, Poisson's ratio 0.27."]}, "run_times": {"this_calculation": ["The learned potential PET-OMat, finite-difference Hessian to precondition DFT's relaxation, 9 runs (20 atoms): 11 to 16 s each on 4 vCPUs (AMD EPYC), summing to 1.9 min.", "VASP, MS2 relaxation in a fixed cell for the elastic constants, 9 runs (20 atoms, 90 k-points): from 8.2 min (3 steps) to 31 min (5 steps) on 16 vCPUs (AMD EPYC), summing to 2.7 h.", "Together these used 43 vCPU-hours."]}}